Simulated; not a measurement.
{"formula": "Na2MnSnS4", "space_group": "C2", "property": "magnetic ground state among collinear orders", "method": {"name": "r²SCAN+rVV10", "program": "dft", "known_error": "On insulators without a U in our tests, it told rightly whether a magnet has a net moment or is an antiferromagnet in 124 of 135, missed measured ordered moments by 0.4 μB on average, and gave an order to 9 of 22 that really have none. Its competing phases and elements may have used any of our builds. Put on one zero, their energies agreed within 0.13 meV per atom in nine of ten, but about one magnetic run in fifty ended in another state."}, "notes": ["The moments are spins alone, and a site's is that within a sphere whose radius is about 0.4 of its atom's shortest bond.", "The values with spin–orbit coupling rest on a further run, with no atom moved and the spins started along c. All the others leave it out.", "Without a U, the gap in r²SCAN+rVV10 of a compound with moments on an open d shell can be several times too narrow."], "caution": "Some of these results are doubtful; see the notes after them.", "values": {"magnetic_order": "antiferromagnetic", "kind_of_order_is_decided_in_this_method": true, "net_moment_μB_per_formula_unit": 0.0, "site_moments_μB": {"Mn": [4.19, -4.19]}, "with_spin_orbit": {"sizes_of_spin_moments_μB": {"Mn": 4.19}}, "without_it_on_the_same_k_points": {"sizes_of_spin_moments_μB": {"Mn": 4.19}}, "list_of_orders": [{"order": "the ground state's order (spins opposed in all of the Mn–Mn pairs at 6.02 Å and half at 6.60 Å)", "energy_meV_per_magnetic_atom": -16.7}, {"order": "spins opposed in half of the Mn–Mn pairs at 6.02 Å and half at 6.60 Å", "energy_meV_per_magnetic_atom": -10.7}, {"order": "spins opposed in none of the Mn–Mn pairs at 6.02 Å and all at 6.60 Å", "energy_meV_per_magnetic_atom": -4.0}, {"order": "parallel spins", "energy_meV_per_magnetic_atom": 0}]}, "structure": {"cell": {"a": 8.5, "b": 8.515, "c": 6.593, "beta": 130.07}, "sites": [["Na", "2a", 0, 0, 0], ["Na", "2b", 0, 0.2313, 0.5], ["Mn", "2a", 0, 0.4487, 0], ["Sn", "2b", 0, 0.6831, 0.5], ["S", "4c", 0.2105, 0.5204, 0.4603], ["S", "4c", 0.2328, 0.7929, 0.939]], "relaxed_in": "r²SCAN+rVV10", "starting_structure": "a calculated one, made by putting other elements into a structure from the Materials Project or the Crystallography Open Database and relaxing it with the learned potential PET-OMat"}, "ground_state": {"method": "r²SCAN+rVV10", "program": "dft", "energy_above_hull_meV_per_atom": 44}, "notes_on_the_results": {"notes": ["By their coarse meshes of k-points, the list's energies can be several meV off.", "The crystal's relaxation moved far from the starting structure.", "Spins are opposed in all of the Mn–Mn pairs at 6.02 Å and in half at 6.60 Å. The spins form alternating (010) layers, 4.3 Å apart. With its spins parallel, the net moment is 5.00 μB per formula unit, which counts the spin outside the spheres too.", "This is the lowest state found from ten collinear starts. The list's distances and energies, per Mn, are from rougher runs with fewer k-points, on the structure relaxed from parallel spins. With the full k-points, and relaxed only where that promised a gain, this state lies 16.9 meV per Mn below parallel spins. Relaxing this order promised next to no gain, so its structure is the one to which the parallel start relaxed."]}}